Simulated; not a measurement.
{"material": "amorphous SiO₂/largely crystalline HfO₂ with an oxide layer of Sm", "family": "dipole layers between amorphous silica and largely crystalline hafnia", "design": {"dopant": "Sm", "codopant": null, "share": 50}, "added_cations_1e14_per_cm2": {"Sm": 7.26}, "method": "Learned potentials made this structure. NEP89 quenched the two films, and PET-MAD relaxed them, and then, with every mass set to 25 u, melted the middle of the stack at 5000 K, held it at 3200 K for 4.5 ps, cooled it to 1400 K in 9 ps and then to 100 K, and relaxed it. r²SCAN in our DFT code at 500 eV (PAW, Γ point, dipole correction) then relaxed it for up to 12 steps, towards 0.12 eV/Å. Atoms tagged 0 stayed where the potentials put them, and those tagged 2 moved as one body. The undoped stacks' and crystalline oxides' values were calculated beforehand in our DFT code, with the same PAW files. A threshold shift is the vacuum step of a blank, which is the same stack with a layer of HfO₂, less this stack's. The learned potential is poor for open 4f shells, so it melted Y in place of Sm, and only the DFT relaxation tells the two apart. There Sm is trivalent, with its 4f electrons held in the core, so their levels are left out of the gap.", "check_against_measurements": "This method missed its check: for six elements, differences between mean shifts were 0.32 V off, where 0.25 was allowed and predicting no change gives 0.44. That supports a large change's direction, and not its size. The other quantities are unchecked. No measured shift was compared for Sm.", "limits": "There is no silicon channel, gate metal or fixed charge, and the layer was put at the interface by hand. The potentials have no explicit long-range electrostatics. PET-MAD's energies favour large dipoles more than r²SCAN's do, so it probably exaggerates differences between layers. The slab's free faces can set its gap. The melt's height is fixed by an assumed volume for each oxide, which the added thickness mostly repeats.", "note": "This is one small glass. Its step scatters from glass to glass by 0.6 to 1.2 V, depending on the layer, so only the mean of many is a prediction. A state's shares are as our DFT code divides it among the atoms, and another division would give other shares.", "caution": "Some of these results are doubtful; see the notes after them.", "zero_of_the_shifts": "The blank only adds HfO₂ to HfO₂, which should shift nothing, yet its vacuum step lies 0.26 ± 0.05 V from that of the stack with no layer, for an unknown cause. So the zero of these shifts is unsure by about that much, and those from the blank were mostly more negative than the measured ones.", "threshold_shift_of_all_cells_V": {"mean": -0.612, "standard_error": 0.08, "cells": 127, "mean_from_the_stack_with_no_layer": -0.344}, "r2SCAN": {"vacuum_step_hafnia_less_silica_eV": -1.432, "slab_gap_eV": 4.37, "highest_filled_state_shares": {"Si": 0.03, "O": 0.95, "Hf": 0.01, "Sm": 0.01}, "lowest_empty_state_shares": {"Si": 0.0, "O": 0.39, "Hf": 0.61, "Sm": 0.0}, "threshold_shift_V": -0.651, "largest_force_left_eV_per_angstrom": 0.076, "dopants": {"Sm": {"effective_coordination_number": 5.58, "oxygen_bond_angstrom": 2.333, "share_of_its_oxygens_on_Si": 0.58, "share_of_its_oxygens_on_Hf": 0.52}}, "Si_O_Si_bridges": 39, "oxygens_on_one_Si": 18, "O_O_bonds": 0}, "structure_from_the_learned_potentials": {"cell_angstrom": [10.5, 10.5, 29.0], "elements": "Si Si Si O O Si O Si O O O O O Si O Si O Si O O O Si O O Si O O O O O Si Si Si O Si Si O Si O O O O Si O Si O O O O O Si Si O O O Si Si O O O Si O O Si O O O O O O O O Hf O O O Hf O O O O O O O O O O O Hf Hf O O O O Hf O Hf Hf Hf Hf Hf O O O O Hf O Hf O Hf Hf O O O O Hf O O Hf O Hf Hf Hf O O Hf Hf O Hf Hf O O O O Hf O O O O O O O O O O Sm Sm Sm O Sm O O O O Sm O O Sm O O Sm O O Sm", "tags": "10000010011110101010001000001111110011000001101000111111111011110110100012221221221222211111122111212121121212221121112221122111221221211122122111111111111111111111", "positions_angstrom": [[1.194, 2.76, 16.767], [4.351, 6.326, 8.7], [2.448, 8.462, 7.851], [2.838, 4.144, 6.011], [7.627, 9.33, 5.153], [5.653, 1.527, 7.6], [5.087, 0.832, 8.925], [7.677, 0.293, 5.848], [6.146, 0.677, 6.281], [9.389, 4.176, 9.773], [6.871, 8.533, 12.703], [4.036, 6.347, 10.277], [6.34, 6.222, 14.131], [7.079, 5.138, 5.953], [7.584, 10.091, 10.836], [1.261, 4.443, 6.261], [0.966, 1.981, 12.8], [0.442, 7.311, 6.202], [3.265, 0.267, 10.832], [1.574, 8.473, 6.468], [0.241, 3.421, 5.46], [9.214, 2.897, 5.776], [9.132, 6.368, 14.582], [8.537, 1.519, 5.117], [8.112, 7.9, 5.783], [5.745, 7.101, 8.542], [7.882, 7.853, 7.404], [10.353, 6.924, 7.652], [7.042, 4.362, 11.312], [8.068, 0.02, 15.564], [0.071, 7.584, 9.148], [9.121, 10.19, 10.405], [10.079, 6.222, 13.184], [0.366, 6.225, 9.94], [7.291, 6.694, 8.393], [4.309, 4.074, 6.69], [5.205, 9.154, 10.354], [6.252, 9.588, 11.566], [3.362, 9.729, 8.199], [4.557, 2.524, 7.002], [8.149, 4.062, 5.392], [8.451, 0.153, 7.265], [8.473, 1.536, 8.134], [9.587, 8.743, 9.779], [4.181, 10.194, 9.578], [7.405, 5.312, 7.545], [1.45, 8.458, 9.133], [3.285, 7.091, 7.765], [7.002, 2.208, 8.204], [9.685, 7.836, 5.349], [5.826, 7.711, 13.719], [8.373, 5.052, 10.728], [7.984, 6.407, 9.825], [1.489, 3.955, 10.448], [10.083, 0.019, 11.693], [10.224, 1.053, 13.096], [3.902, 0.772, 12.385], [9.202, 1.018, 9.485], [2.989, 10.373, 13.355], [4.376, 4.826, 8.124], [3.646, 6.586, 11.842], [10.287, 7.804, 12.896], [4.58, 7.615, 12.709], [0.458, 4.632, 9.448], [0.984, 4.418, 7.88], [3.985, 2.384, 12.607], [0.314, 8.218, 15.941], [9.368, 2.627, 7.374], [8.876, 1.76, 13.551], [7.318, 6.586, 5.219], [1.026, 5.926, 5.623], [5.529, 4.662, 5.764], [9.112, 8.324, 18.255], [3.759, 6.319, 22.061], [6.246, 1.073, 23.82], [3.759, 9.819, 22.062], [4.092, 0.916, 18.063], [6.289, 6.32, 21.863], [1.042, 6.315, 21.884], [5.096, 7.995, 20.236], [6.246, 4.57, 23.817], [3.447, 1.065, 23.88], [5.515, 0.967, 19.965], [8.686, 8.067, 23.883], [1.001, 4.566, 23.84], [6.246, 8.076, 23.813], [9.016, 2.812, 22.068], [4.771, 2.834, 18.278], [6.443, 9.543, 19.773], [3.65, 7.996, 18.606], [7.647, 7.814, 19.648], [9.247, 4.449, 16.396], [7.325, 5.521, 17.798], [6.288, 9.826, 21.859], [2.298, 6.316, 23.463], [10.496, 9.833, 18.104], [1.05, 6.328, 19.7], [8.966, 4.342, 18.546], [10.134, 1.064, 22.363], [1.206, 9.915, 19.725], [7.539, 9.817, 23.448], [2.334, 8.077, 20.064], [1.043, 9.817, 21.882], [2.236, 6.591, 17.919], [0.313, 3.047, 18.15], [2.298, 2.815, 23.463], [3.874, 5.14, 12.574], [10.131, 4.564, 22.366], [7.611, 4.567, 20.076], [7.539, 6.317, 23.45], [2.298, 9.816, 23.464], [9.015, 9.815, 22.066], [0.181, 1.892, 15.866], [2.551, 1.134, 19.688], [6.291, 2.815, 21.86], [1.288, 2.706, 19.896], [2.65, 9.679, 17.908], [10.308, 4.563, 20.221], [7.539, 2.813, 23.449], [3.446, 8.066, 23.88], [4.877, 4.569, 22.344], [6.301, 2.939, 19.643], [6.387, 6.171, 19.622], [1.043, 2.81, 21.881], [3.762, 2.818, 22.064], [7.611, 5.589, 15.776], [6.535, 9.725, 16.485], [4.912, 6.449, 18.154], [4.876, 8.07, 22.342], [4.878, 1.069, 22.343], [7.717, 9.938, 18.292], [1.002, 8.068, 23.84], [8.685, 4.563, 23.881], [2.273, 4.521, 19.659], [10.132, 8.067, 22.365], [5.081, 4.594, 20.156], [10.332, 8.138, 20.132], [10.052, 6.326, 18.221], [1.002, 1.068, 23.84], [8.688, 1.063, 23.882], [0.022, 1.07, 20.296], [9.016, 6.316, 22.071], [3.445, 4.568, 23.878], [0.83, 5.363, 13.758], [2.222, 7.27, 11.909], [1.15, 10.262, 16.219], [0.538, 5.997, 16.102], [2.031, 3.763, 12.453], [5.333, 0.796, 16.514], [3.637, 4.693, 18.04], [1.907, 4.179, 16.412], [5.147, 9.437, 18.202], [7.798, 2.696, 18.296], [5.478, 0.271, 12.356], [9.114, 8.708, 14.609], [6.931, 3.852, 15.0], [2.412, 1.689, 17.04], [5.794, 4.098, 13.002], [5.676, 8.588, 15.058], [8.005, 7.877, 16.537], [8.426, 2.227, 15.613], [9.224, 5.491, 12.049], [0.191, 10.278, 14.086], [1.489, 9.199, 12.291]]}, "structure_after_r2SCAN": {"cell_angstrom": [10.5, 10.5, 29.0], "elements": "Si Si Si O O Si O Si O O O O O Si O Si O Si O O O Si O O Si O O O O O Si Si Si O Si Si O Si O O O O Si O Si O O O O O Si Si O O O Si Si O O O Si O O Si O O O O O O O O Hf O O O Hf O O O O O O O O O O O Hf Hf O O O O Hf O Hf Hf Hf Hf Hf O O O O Hf O Hf O Hf Hf O O O O Hf O O Hf O Hf Hf Hf O O Hf Hf O Hf Hf O O O O Hf O O O O O O O O O O Sm Sm Sm O Sm O O O O Sm O O Sm O O Sm O O Sm", "tags": "10000010011110101010001000001111110011000001101000111111111011110110100012221221221222211111122111212121121212221121112221122111221221211122122111111111111111111111", "positions_angstrom": [[1.293, 2.571, 16.392], [4.351, 6.326, 8.7], [2.448, 8.462, 7.851], [2.838, 4.144, 6.011], [7.627, 9.33, 5.153], [5.653, 1.527, 7.6], [5.08, 0.836, 8.938], [7.677, 0.293, 5.848], [6.146, 0.677, 6.281], [9.351, 4.117, 9.586], [6.862, 8.369, 12.557], [3.965, 6.28, 10.235], [6.348, 6.038, 13.889], [7.079, 5.138, 5.953], [7.467, 9.979, 10.645], [1.261, 4.443, 6.261], [1.071, 1.557, 12.423], [0.442, 7.311, 6.202], [3.261, 0.157, 10.845], [1.574, 8.473, 6.468], [0.241, 3.421, 5.46], [9.214, 2.897, 5.776], [9.131, 6.218, 14.295], [8.537, 1.519, 5.117], [8.112, 7.9, 5.783], [5.745, 7.101, 8.542], [7.882, 7.853, 7.404], [10.353, 6.924, 7.652], [6.929, 4.166, 10.955], [7.936, -0.148, 15.16], [0.064, 7.528, 9.138], [9.011, 10.092, 10.259], [10.016, 6.038, 12.886], [0.331, 6.17, 9.937], [7.291, 6.694, 8.393], [4.309, 4.074, 6.69], [5.137, 9.051, 10.27], [6.204, 9.441, 11.463], [3.362, 9.729, 8.199], [4.557, 2.524, 7.002], [8.149, 4.062, 5.392], [8.451, 0.153, 7.265], [8.473, 1.536, 8.134], [9.526, 8.688, 9.612], [4.181, 10.174, 9.557], [7.405, 5.312, 7.545], [1.461, 8.408, 9.172], [3.285, 7.091, 7.765], [7.002, 2.208, 8.204], [9.685, 7.836, 5.349], [5.793, 7.511, 13.538], [8.281, 4.902, 10.538], [7.978, 6.378, 9.813], [1.429, 3.859, 10.393], [9.91, -0.215, 11.578], [10.218, 0.87, 12.857], [3.882, 0.572, 12.429], [9.173, 0.998, 9.481], [2.973, 10.154, 13.395], [4.376, 4.826, 8.124], [3.595, 6.401, 11.797], [10.196, 7.594, 12.491], [4.557, 7.481, 12.538], [0.424, 4.583, 9.411], [0.984, 4.418, 7.88], [3.986, 2.17, 12.645], [0.11, 8.082, 15.812], [9.368, 2.627, 7.374], [8.953, 1.715, 13.277], [7.318, 6.586, 5.219], [1.026, 5.926, 5.623], [5.529, 4.662, 5.764], [9.276, 8.174, 17.761], [3.851, 6.074, 21.66], [6.338, 0.828, 23.419], [3.851, 9.574, 21.662], [4.202, 0.689, 17.809], [6.38, 6.075, 21.462], [1.133, 6.07, 21.483], [5.211, 7.741, 19.857], [6.337, 4.326, 23.416], [3.538, 0.82, 23.48], [5.622, 0.737, 19.605], [8.778, 7.822, 23.482], [1.092, 4.321, 23.439], [6.338, 7.831, 23.412], [9.107, 2.567, 21.668], [4.957, 2.572, 17.899], [6.604, 9.279, 19.4], [3.748, 7.76, 18.26], [7.755, 7.579, 19.193], [9.296, 4.294, 16.064], [7.374, 5.266, 17.487], [6.38, 9.581, 21.458], [2.39, 6.071, 23.063], [10.613, 9.726, 17.751], [1.148, 6.095, 19.31], [9.062, 4.153, 18.213], [10.225, 0.819, 21.962], [1.305, 9.681, 19.346], [7.631, 9.572, 23.047], [2.442, 7.799, 19.719], [1.134, 9.572, 21.482], [2.293, 6.4, 17.526], [0.384, 2.902, 17.736], [2.389, 2.57, 23.062], [3.877, 4.959, 12.489], [10.222, 4.319, 21.965], [7.719, 4.343, 19.741], [7.63, 6.072, 23.049], [2.389, 9.572, 23.063], [9.107, 9.57, 21.666], [0.334, 1.689, 15.457], [2.662, 0.899, 19.404], [6.382, 2.57, 21.46], [1.374, 2.457, 19.49], [2.768, 9.459, 17.61], [10.416, 4.315, 19.847], [7.63, 2.568, 23.049], [3.538, 7.821, 23.479], [4.969, 4.324, 21.943], [6.427, 2.715, 19.281], [6.48, 5.956, 19.249], [1.135, 2.566, 21.48], [3.853, 2.573, 21.664], [7.644, 5.442, 15.5], [6.508, 9.503, 16.176], [5.008, 6.253, 17.747], [4.968, 7.825, 21.941], [4.97, 0.824, 21.942], [7.833, 9.747, 17.9], [1.094, 7.823, 23.44], [8.776, 4.318, 23.48], [2.357, 4.282, 19.23], [10.223, 7.822, 21.965], [5.179, 4.357, 19.755], [10.436, 7.947, 19.698], [10.102, 6.098, 17.901], [1.094, 0.823, 23.44], [8.78, 0.818, 23.481], [0.103, 0.856, 19.894], [9.108, 6.071, 21.67], [3.537, 4.323, 23.478], [0.767, 5.196, 13.475], [2.17, 7.047, 11.957], [1.354, 10.062, 15.786], [0.601, 5.818, 15.768], [1.993, 3.539, 12.423], [5.269, 0.544, 16.153], [3.761, 4.42, 17.558], [2.012, 3.936, 15.895], [5.248, 9.223, 17.902], [7.927, 2.471, 17.929], [5.459, 0.08, 12.337], [8.975, 8.56, 14.197], [6.935, 3.675, 14.797], [2.499, 1.565, 16.845], [5.814, 3.795, 12.792], [5.527, 8.347, 14.869], [7.911, 7.657, 16.185], [8.437, 2.053, 15.447], [9.076, 5.187, 11.922], [0.156, 10.072, 13.83], [1.49, 9.086, 11.977]]}, "notes_on_the_results": {"known_limit": "Where our DFT code holds a lanthanide's 4f shell in the core, it uses pslibrary's PAW files with an added f projector. That projector was set by agreement with VASP, so a repeat in VASP isn't wholly independent. "}, "run_times": ["melt and quench of 2 cells with the learned potential PET-MAD, 64 runs (164 atoms): 2,172 to 5,386 s each on 4 vCPUs (AMD EPYC, Intel Xeon).", "r²SCAN relaxation in our DFT code, 128 runs (164 atoms): 154 to 1,190 s each on 16 vCPUs (AMD EPYC, Intel Xeon).", "HSE06 single point in our DFT code, 4 runs (164 atoms): 457 to 624 s each on 16 vCPUs (AMD EPYC)."]}